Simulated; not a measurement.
{"formula": "C2H7O8P2Yb", "space_group": "P-1", "property": "band gap", "method": {"name": "HSE06, without phonons or spin–orbit coupling", "program": "dft", "known_error": "We have no test on such magnets, and in our tests on 44 magnetic insulators of 3d metals HSE06 missed the measured gap by 0.7 eV on average."}, "notes": ["The least direct gap is taken within one spin.", "Spin–orbit coupling, which is left out, splits a partly filled f shell, and may change this gap markedly.", "Coordinates of k are in the reciprocal axes of the conventional cell.", "The remaining notes are on the crystal's structure and ground state.", "r²SCAN binds trivalent Yb too weakly, by about 0.6 eV for each Yb atom beyond its usual error, and divalent YbCl₂ by 0.4, in our tests against measurement. It also puts Yb's filled 4f levels too high, which narrows the gap of a compound of divalent Yb or closes it.", "r²SCAN+rVV10 can choose the wrong magnetic order, or give one to a crystal that really has none."], "caution": "The crystal's structure or ground state is in some doubt; see the notes after the results.", "structure": {"cell": {"a": 5.451, "b": 6.914, "c": 11.367, "alpha": 72.32, "beta": 82.56, "gamma": 77.57}, "sites": [["Yb", "2i", 0.134, 0.2493, 0.0954], ["H", "2i", -0.0541, 0.7541, 0.5501], ["H", "2i", 0.0883, 0.6842, 0.3657], ["H", "2i", 0.1699, 0.0267, 0.5341], ["H", "2i", 0.4552, 0.8402, 0.3092], ["H", "2i", 0.2801, 0.2914, 0.7615], ["H", "2i", 0.4229, 0.2115, 0.4774], ["H", "2i", 0.3771, 0.4019, 0.6052], ["C", "2i", 0.3831, 0.5764, 0.2652], ["C", "2i", 0.5566, 0.6882, 0.3043], ["P", "2i", 0.2887, 0.7207, 0.108], ["P", "2i", 0.4634, 0.6917, 0.7177], ["O", "2i", 0.1618, 0.5541, 0.3472], ["O", "2i", 0.1377, 0.9271, 0.1202], ["O", "2i", 0.1213, 0.1724, 0.5297], ["O", "2i", 0.1175, 0.6027, 0.0674], ["O", "2i", 0.209, 0.7104, 0.7851], ["O", "2i", 0.3491, 0.1986, 0.2543], ["O", "2i", 0.474, 0.2612, 0.9766], ["O", "2i", 0.4153, 0.7802, 0.5741]], "relaxed_in": "r²SCAN+rVV10", "starting_structure": "a measured one from the Crystallography Open Database"}, "values": {"band_gap_eV": 4.15, "gap_type": "between opposite spins", "valence_top_at": "zone-boundary point k = (0, 0.5, 0.5)", "conduction_bottom_at": "Γ", "least_direct_gap_eV": 4.18, "least_direct_gap_at": "zone-boundary point k = (0, 0.5, 0.5)", "band_gap_with_spin_orbit_eV": null}, "ground_state": {"method": "r²SCAN+rVV10", "program": "dft", "energy_above_hull_meV_per_atom": 128, "band_gap_eV": 0.71, "band_gap_with_spin_orbit_eV": 0.71, "magnetic_order": "ferromagnetic", "kind_of_order_is_decided_in_this_method": false}, "notes_on_the_results": {"notes": ["The valence top is in the majority spin, and the conduction bottom in the other.", "HSE06 with spin–orbit coupling isn't set up here for magnets. The change that the coupling makes in r²SCAN+rVV10 would leave a gap of 4.14 eV, but what it does to this partly filled shell there needn't hold in HSE06.", "The remaining notes are on the crystal's structure and ground state.", "The crystal's relaxation moved far from the starting structure.", "The magnetic order is undecided, since the lowest states are too close to rank with confidence.", "The gap depends on the order: in r²SCAN+rVV10 and on the same k-points, another state, with opposed spins and no net moment, has a gap that is 0.06 eV wider."]}, "run_times": {"this_property": ["HSE06 single point with band energies (40 atoms, 24 k-points, bands at 6 k-points, spin-polarised): 34 min on 16 vCPUs (AMD EPYC)."]}}